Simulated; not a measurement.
{"material": "amorphous SiO₂/largely crystalline HfO₂ with an oxide layer of 50% Nb and 50% Y", "family": "dipole layers between amorphous silica and largely crystalline hafnia", "design": {"dopant": "Nb", "codopant": "Y", "share": 50}, "added_cations_1e14_per_cm2": {"Nb": 3.63, "Y": 3.63}, "method": "Learned potentials made this structure. NEP89 quenched the two films, and PET-MAD relaxed them, and then, with every mass set to 25 u, melted the middle of the stack at 5000 K, held it at 3200 K for 4.5 ps, cooled it to 1400 K in 9 ps and then to 100 K, and relaxed it. r²SCAN at 500 eV (PAW, Γ point, dipole correction) then relaxed it for up to 12 steps, towards 0.12 eV/Å. Atoms tagged 0 stayed where the potentials put them, and those tagged 2 moved as one body. The undoped stacks' and crystalline oxides' values were calculated beforehand in the DFT code, with the same PAW files. A threshold shift is the vacuum step of a blank, which is the same stack with a layer of HfO₂, less this stack's.", "check_against_measurements": "This method missed its check: for six elements, differences between mean shifts were 0.32 V off, where 0.25 was allowed and predicting no change gives 0.44. That supports a large change's direction, and not its size. The other quantities are unchecked. No measured shift was compared for Nb. Measured with Y alone, in other stacks: −0.14 V for 0.1 nm of its oxide, and −0.22 V for 0.7 nm (Zheng et al., IEEE Transactions on Electron Devices, 2022).", "limits": "There is no silicon channel, gate metal or fixed charge, and the layer was put at the interface by hand. The potentials have no explicit long-range electrostatics. PET-MAD's energies favour large dipoles more than r²SCAN's do, so it probably exaggerates differences between layers. The slab's free faces can set its gap. The melt's height is fixed by an assumed volume for each oxide, which the added thickness mostly repeats.", "note": "This is one small glass. Its step scatters from glass to glass by 0.6 to 1.2 V, depending on the layer, so only the mean of many is a prediction. A state's shares are as the DFT code divides it among the atoms, and another division would give other shares.", "zero_of_the_shifts": "The blank only adds HfO₂ to HfO₂, which should shift nothing, yet its vacuum step lies 0.26 ± 0.05 V from that of the stack with no layer, for an unknown cause. So the zero of these shifts is unsure by about that much, and those from the blank were mostly more negative than the measured ones. This layer's mean shift is negative from the blank and positive from the stack with no layer, so the calculation doesn't show which way it moves a threshold.", "threshold_shift_of_all_cells_V": {"mean": -0.158, "standard_error": 0.061, "cells": 126, "mean_from_the_stack_with_no_layer": 0.104}, "r2SCAN": {"vacuum_step_hafnia_less_silica_eV": -1.631, "slab_gap_eV": 3.381, "highest_filled_state_shares": {"Si": 0.0, "O": 0.94, "Hf": 0.06, "Nb": 0.0, "Y": 0.0}, "lowest_empty_state_shares": {"Si": 0.0, "O": 0.3, "Hf": 0.07, "Nb": 0.63, "Y": 0.01}, "threshold_shift_V": -0.21, "largest_force_left_eV_per_angstrom": 0.095, "dopants": {"Nb": {"effective_coordination_number": 4.37, "oxygen_bond_angstrom": 1.903, "share_of_its_oxygens_on_Si": 0.11, "share_of_its_oxygens_on_Hf": 0.79}, "Y": {"effective_coordination_number": 5.07, "oxygen_bond_angstrom": 2.264, "share_of_its_oxygens_on_Si": 0.37, "share_of_its_oxygens_on_Hf": 0.63}}, "Si_O_Si_bridges": 45, "oxygens_on_one_Si": 7, "O_O_bonds": 0}, "structure_from_the_learned_potentials": {"cell_angstrom": [10.5, 10.5, 30.0], "elements": "Si O O O O Si Si O O O Si O Si O O Si Si O Si Si O O O O O O O Si O O Si O O O O O O O Si O Si Si O O Si O Si O O O O Si O O O O Si O O O Si O O Si O O Si O O Si Si Si O O O O Hf O O Hf Hf O O O O O Hf O O O O O Hf O O O Hf O O O O O O Hf O O Hf Hf Hf O O O O O Hf O O Hf Hf Hf O O Hf O O Hf O O O O Hf Hf O O Hf O Hf O Hf Hf O Hf Hf O O Nb Y O O O Y O Nb Y O O O O O O O O Nb O O Nb Y O", "tags": "111110100100100011010101010011010011110010011010100100100001111001011011112111211211121112121122212211112122121221111112222221212122112222122222111111111111111111111111", "positions_angstrom": [[6.885, 5.801, 14.04], [6.588, 0.275, 16.533], [1.51, 8.021, 11.768], [0.557, 0.012, 12.437], [8.028, 4.236, 12.452], [1.683, 9.349, 6.109], [9.145, 6.921, 9.77], [3.358, 4.165, 8.705], [4.925, 0.256, 5.867], [8.339, 8.114, 10.569], [9.61, 0.079, 6.294], [5.833, 0.377, 8.334], [4.256, 1.567, 11.481], [0.012, 7.313, 8.986], [5.95, 8.423, 5.538], [5.747, 9.278, 8.604], [8.467, 2.263, 10.186], [2.796, 3.796, 12.214], [7.364, 8.308, 6.382], [6.691, 3.196, 12.512], [2.105, 6.207, 7.953], [0.197, 4.319, 12.471], [8.967, 1.576, 6.116], [0.575, 3.735, 17.435], [4.511, 8.769, 7.658], [5.679, 8.681, 10.068], [7.072, 8.589, 7.965], [4.584, 9.181, 6.064], [1.044, 2.291, 11.115], [5.094, 2.719, 12.3], [1.116, 0.447, 8.414], [7.15, 2.347, 13.919], [8.209, 4.13, 6.806], [3.106, 8.949, 5.386], [7.645, 6.767, 12.995], [10.003, 6.416, 15.705], [7.147, 2.392, 11.104], [5.292, 0.312, 11.392], [8.014, 2.541, 7.038], [8.266, 6.064, 8.706], [8.161, 8.074, 12.191], [0.682, 6.831, 7.581], [0.907, 7.991, 6.503], [3.112, 0.952, 12.422], [5.437, 9.237, 11.55], [1.533, 2.036, 8.399], [0.405, 0.844, 11.077], [8.243, 2.182, 8.61], [1.449, 4.798, 10.165], [2.145, 10.183, 7.421], [6.48, 2.259, 6.63], [0.644, 8.945, 12.818], [10.131, 0.107, 7.851], [10.202, 5.732, 6.925], [9.327, 0.988, 10.709], [7.892, 6.78, 6.212], [8.597, 5.654, 7.156], [3.987, 2.076, 7.439], [8.492, 9.428, 5.974], [9.473, 6.072, 11.093], [1.417, 3.822, 11.481], [3.323, 6.518, 10.404], [9.33, 3.624, 10.317], [5.31, 1.259, 7.071], [0.48, 10.253, 5.415], [3.694, 1.952, 10.017], [3.064, 2.584, 8.638], [1.157, 10.457, 9.938], [4.171, 8.401, 12.094], [2.675, 5.5, 9.272], [2.986, 7.257, 11.874], [9.349, 4.568, 11.62], [1.428, 1.124, 15.145], [3.938, 0.08, 20.8], [1.945, 9.381, 22.8], [9.659, 2.408, 15.709], [7.092, 9.63, 18.256], [6.818, 9.055, 12.514], [8.944, 9.381, 22.799], [3.011, 0.316, 14.255], [2.025, 6.489, 20.513], [3.696, 9.055, 24.613], [2.794, 2.426, 17.333], [2.074, 4.586, 15.322], [10.406, 10.444, 20.863], [1.941, 1.408, 22.599], [7.012, 4.474, 18.795], [7.953, 4.932, 14.955], [3.742, 5.503, 21.062], [5.444, 4.129, 22.799], [7.171, 0.643, 20.918], [8.945, 4.133, 22.802], [5.35, 6.8, 20.518], [2.955, 6.381, 13.238], [3.694, 1.362, 24.553], [0.193, 6.614, 24.563], [3.696, 10.494, 23.082], [5.239, 5.748, 18.843], [7.195, 6.613, 24.558], [1.946, 4.133, 22.797], [0.479, 7.848, 20.259], [5.284, 0.419, 18.693], [5.638, 3.042, 19.344], [5.441, 1.435, 20.493], [0.197, 3.803, 24.612], [8.598, 8.316, 19.227], [5.444, 7.909, 24.189], [0.194, 10.496, 23.083], [5.188, 6.496, 16.927], [7.193, 3.803, 24.614], [7.794, 8.45, 16.667], [0.194, 9.057, 24.612], [8.942, 1.409, 22.602], [1.861, 5.214, 18.999], [2.677, 4.535, 17.182], [9.314, 5.788, 18.75], [5.997, 8.59, 19.87], [9.119, 1.453, 20.434], [9.149, 6.885, 20.473], [8.944, 7.909, 24.189], [8.946, 6.66, 22.605], [3.696, 6.613, 24.561], [5.444, 2.657, 24.188], [5.442, 1.408, 22.602], [0.194, 1.363, 24.555], [0.03, 4.113, 19.326], [7.193, 9.054, 24.613], [2.27, 9.569, 18.673], [5.442, 6.656, 22.605], [8.532, 3.324, 19.513], [8.945, 2.658, 24.188], [1.944, 7.91, 24.192], [0.153, 5.422, 20.985], [7.235, 5.744, 20.687], [0.195, 5.248, 23.089], [5.446, 9.379, 22.796], [3.695, 5.247, 23.087], [7.195, 1.362, 24.559], [0.053, 9.524, 19.027], [7.195, 5.245, 23.087], [1.943, 6.66, 22.608], [1.945, 2.658, 24.184], [7.196, 10.496, 23.085], [3.694, 3.804, 24.612], [5.908, 4.664, 13.375], [8.038, 3.122, 15.407], [6.317, 9.233, 15.049], [7.231, 5.933, 17.363], [4.308, 9.499, 14.821], [5.996, 6.8, 15.005], [3.802, 3.988, 13.99], [1.462, 8.892, 14.211], [9.092, 7.053, 17.118], [5.072, 1.997, 16.93], [0.037, 8.186, 17.482], [0.491, 0.675, 17.84], [3.132, 6.558, 16.761], [4.634, 4.398, 16.535], [0.307, 2.523, 20.336], [5.03, 8.486, 17.563], [7.088, 3.131, 17.006], [3.532, 7.843, 20.197], [3.992, 9.392, 19.141], [8.701, 0.278, 18.788], [9.55, 8.504, 12.912], [0.972, 1.949, 16.704], [1.709, 6.82, 15.083], [4.114, 1.869, 14.944]]}, "structure_after_r2SCAN": {"cell_angstrom": [10.5, 10.5, 30.0], "elements": "Si O O O O Si Si O O O Si O Si O O Si Si O Si Si O O O O O O O Si O O Si O O O O O O O Si O Si Si O O Si O Si O O O O Si O O O O Si O O O Si O O Si O O Si O O Si Si Si O O O O Hf O O Hf Hf O O O O O Hf O O O O O Hf O O O Hf O O O O O O Hf O O Hf Hf Hf O O O O O Hf O O Hf Hf Hf O O Hf O O Hf O O O O Hf Hf O O Hf O Hf O Hf Hf O Hf Hf O O Nb Y O O O Y O Nb Y O O O O O O O O Nb O O Nb Y O", "tags": "111110100100100011010101010011010011110010011010100100100001111001011011112111211211121112121122212211112122121221111112222221212122112222122222111111111111111111111111", "positions_angstrom": [[6.878, 5.856, 13.997], [6.605, 0.368, 16.469], [1.517, 8.063, 11.736], [0.545, 0.044, 12.435], [8.046, 4.247, 12.448], [1.683, 9.349, 6.109], [9.142, 6.931, 9.761], [3.358, 4.165, 8.705], [4.925, 0.256, 5.867], [8.346, 8.139, 10.54], [9.61, 0.079, 6.294], [5.833, 0.377, 8.334], [4.259, 1.594, 11.478], [0.012, 7.313, 8.986], [5.95, 8.423, 5.538], [5.747, 9.278, 8.604], [8.465, 2.286, 10.18], [2.811, 3.818, 12.19], [7.364, 8.308, 6.382], [6.691, 3.231, 12.498], [2.105, 6.207, 7.953], [0.203, 4.337, 12.461], [8.967, 1.576, 6.116], [0.598, 3.824, 17.403], [4.511, 8.769, 7.658], [5.683, 8.696, 10.072], [7.072, 8.589, 7.965], [4.584, 9.181, 6.064], [1.046, 2.314, 11.111], [5.098, 2.746, 12.29], [1.116, 0.447, 8.414], [7.136, 2.394, 13.924], [8.209, 4.13, 6.806], [3.106, 8.949, 5.386], [7.639, 6.796, 12.936], [9.987, 6.508, 15.658], [7.146, 2.42, 11.096], [5.292, 0.333, 11.402], [8.014, 2.541, 7.038], [8.266, 6.064, 8.706], [8.167, 8.108, 12.16], [0.682, 6.831, 7.581], [0.907, 7.991, 6.503], [3.103, 0.98, 12.405], [5.438, 9.26, 11.546], [1.533, 2.036, 8.399], [0.404, 0.871, 11.071], [8.243, 2.182, 8.61], [1.442, 4.81, 10.157], [2.145, 10.183, 7.421], [6.48, 2.259, 6.63], [0.647, 8.974, 12.791], [10.131, 0.107, 7.851], [10.202, 5.732, 6.925], [9.326, 1.017, 10.712], [7.892, 6.78, 6.212], [8.597, 5.654, 7.156], [3.987, 2.076, 7.439], [8.492, 9.428, 5.974], [9.473, 6.091, 11.09], [1.423, 3.839, 11.475], [3.321, 6.527, 10.396], [9.326, 3.649, 10.303], [5.31, 1.259, 7.071], [0.48, 10.253, 5.415], [3.705, 1.964, 10.012], [3.064, 2.584, 8.638], [1.154, 10.467, 9.942], [4.175, 8.417, 12.081], [2.675, 5.5, 9.272], [2.984, 7.286, 11.849], [9.357, 4.585, 11.608], [1.428, 1.122, 15.149], [3.949, 0.18, 20.729], [1.945, 9.518, 22.736], [9.706, 2.5, 15.658], [7.094, 9.716, 18.203], [6.829, 9.092, 12.492], [8.943, 9.518, 22.734], [3.012, 0.356, 14.234], [2.02, 6.616, 20.45], [3.695, 9.192, 24.548], [2.825, 2.507, 17.295], [2.064, 4.628, 15.303], [10.403, 10.561, 20.798], [1.941, 1.546, 22.534], [7.024, 4.568, 18.726], [7.946, 5.004, 14.92], [3.738, 5.631, 20.999], [5.444, 4.267, 22.734], [7.167, 0.757, 20.864], [8.945, 4.27, 22.738], [5.344, 6.895, 20.449], [2.94, 6.408, 13.211], [3.694, 1.5, 24.488], [0.193, 6.752, 24.499], [3.696, 10.631, 23.018], [5.241, 5.845, 18.776], [7.194, 6.75, 24.494], [1.945, 4.27, 22.733], [0.47, 7.962, 20.195], [5.306, 0.521, 18.629], [5.643, 3.148, 19.278], [5.44, 1.542, 20.425], [0.197, 3.94, 24.548], [8.586, 8.407, 19.156], [5.444, 8.046, 24.124], [0.193, 10.633, 23.019], [5.184, 6.576, 16.861], [7.193, 3.941, 24.55], [7.803, 8.547, 16.606], [0.193, 9.194, 24.547], [8.942, 1.547, 22.538], [1.876, 5.318, 18.96], [2.686, 4.612, 17.157], [9.326, 5.89, 18.692], [5.989, 8.688, 19.802], [9.117, 1.57, 20.371], [9.147, 6.988, 20.406], [8.943, 8.047, 24.125], [8.945, 6.798, 22.54], [3.696, 6.75, 24.496], [5.444, 2.795, 24.124], [5.442, 1.546, 22.538], [0.194, 1.5, 24.491], [0.042, 4.216, 19.284], [7.192, 9.192, 24.549], [2.283, 9.673, 18.602], [5.442, 6.794, 22.541], [8.545, 3.435, 19.466], [8.944, 2.795, 24.124], [1.943, 8.047, 24.128], [0.153, 5.542, 20.926], [7.233, 5.858, 20.633], [0.194, 5.385, 23.025], [5.445, 9.517, 22.732], [3.695, 5.384, 23.023], [7.195, 1.499, 24.495], [0.049, 9.632, 18.973], [7.195, 5.382, 23.022], [1.943, 6.798, 22.543], [1.944, 2.795, 24.12], [7.195, 10.633, 23.021], [3.694, 3.941, 24.548], [5.902, 4.721, 13.326], [8.073, 3.193, 15.365], [6.332, 9.327, 15.009], [7.236, 6.028, 17.313], [4.317, 9.545, 14.778], [6.0, 6.864, 14.953], [3.802, 4.049, 13.973], [1.46, 8.918, 14.181], [9.091, 7.156, 17.07], [5.091, 2.092, 16.86], [0.042, 8.282, 17.437], [0.493, 0.816, 17.853], [3.134, 6.622, 16.7], [4.647, 4.475, 16.462], [0.304, 2.646, 20.316], [5.048, 8.575, 17.485], [7.128, 3.229, 16.965], [3.529, 7.948, 20.114], [4.004, 9.497, 19.067], [8.69, 0.382, 18.735], [9.557, 8.52, 12.885], [0.997, 2.038, 16.664], [1.694, 6.858, 15.038], [4.091, 1.927, 14.906]]}, "run_times": ["melt and quench of 2 cells with the learned potential PET-MAD, 64 runs (168 atoms): 2,430 to 6,181 s each on 4 vCPUs (AMD EPYC, Intel Xeon).", "r²SCAN relaxation, 128 runs (168 atoms): 105 to 1,023 s each on 16 vCPUs (AMD EPYC, Intel Xeon).", "HSE06 single point, 4 runs (168 atoms): 433 to 1,474 s each on 16 vCPUs (AMD EPYC, Intel Xeon)."]}